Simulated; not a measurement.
{"formula": "C8H18Cl3FeN2O6", "space_group": "C2", "property": "magnetocrystalline anisotropy and orbital moments", "method": {"name": "r²SCAN with spin–orbit coupling, in the projected form, by second variation", "program": "dft", "known_error": "On insulators with first-row d³ or high-spin d⁵ ions in our tests, it missed the measured anisotropy by up to 0.35 meV per magnetic atom. On eight of those in the DFT code, second variation missed by up to 0.13 meV, which was half of that crystal's measured value, and gave the wrong sign for one with a tiny anisotropy. r²SCAN has no unique form for spins that can tilt. On 60 random magnets with small cells, in the DFT code but with older PAW data and coarser k-meshes, the spin–orbit part in its multicollinear form, which we trust less, differed from the projected form's by a median of 21%, and had the other sign for 6. In the projected form, second variation came within 10% of self-consistent runs for 56 of the 58 of those that had both."}, "notes": ["These values belong to the calculated collinear order, which may well not be the real one, and another order would have others.", "None of the insulators with first-row d³ or high-spin d⁵ ions that we set against measurement had a measured anisotropy over 0.3 meV per magnetic atom. Where the calculated one was larger, PBE and r²SCAN have differed by as much as a factor of two or three.", "The anisotropy is for 0 K, and includes the dipolar energy. We haven't tested the orbital moments against measurements.", "An element's sites are numbered as they come in the structure.", "The remaining notes are on the crystal's structure and ground state.", "In our tests on oxides, the gap in r²SCAN with a U missed measured ones by 0.5 eV on average, and was about as often too wide as too narrow.", "r²SCAN+U+rVV10 can choose the wrong magnetic order, or give one to a crystal that really has none."], "caution": "Some of these results are doubtful; see the notes after them.", "values": {"anisotropy_constant_MJ_per_m3": 0.14, "anisotropy_energy_meV_per_magnetic_atom": 0.31, "easy_axis": "[−0.54 0 1]", "hard_axis": "[1 0 0.93]", "direction_is_clear_of_the_known_error": false, "spin_magnetisation_T": 0.16, "orbital_moments_μB": {"spins along [−0.54 0 1]": {"Fe": 0.026, "Cl2": 0.005}, "spins along b": {"Fe": 0.018, "Cl2": 0.003}}}, "structure": {"cell": {"a": 9.712, "b": 9.424, "c": 8.297, "beta": 108.91}, "sites": [["N", "4c", 0.1266, -0.0004, 0.6012], ["H", "4c", 0.0219, -0.0111, 0.7868], ["H", "4c", 0.0752, 0.1617, 0.7445], ["H", "4c", 0.0789, 0.5454, 0.7281], ["H", "4c", 0.1076, 0.7859, 0.6617], ["H", "4c", 0.1442, 0.816, 0.4671], ["H", "4c", 0.137, 0.1965, 0.4885], ["H", "4c", 0.2106, 0.0502, 0.4051], ["H", "4c", 0.2113, 0.6391, 0.8537], ["H", "4c", 0.2312, 0.9959, 0.6892], ["Fe", "2a", 0, 0.6261, 0], ["C", "4c", 0.0269, 0.0623, 0.6874], ["C", "4c", 0.0725, 0.3325, 0.0758], ["C", "4c", 0.0816, 0.8507, 0.5477], ["C", "4c", 0.1218, 0.086, 0.4482], ["O", "4c", 0.1116, 0.6044, 0.8329], ["O", "4c", 0.1183, 0.4563, 0.1322], ["O", "4c", 0.1313, 0.2192, 0.1314], ["Cl", "2b", 0, 0.4479, 0.5], ["Cl", "4c", 0.1705, 0.7857, 0.1583]], "relaxed_in": "r²SCAN+U+rVV10 (U = 2.5 eV on Fe)", "starting_structure": "a measured one from the Crystallography Open Database"}, "ground_state": {"method": "r²SCAN+U+rVV10", "program": "dft", "energy_above_hull_meV_per_atom": 156, "magnetic_order": "ferromagnetic", "kind_of_order_is_decided_in_this_method": false}, "notes_on_the_results": {"notes": ["Spin–orbit coupling is added to the collinear state by second variation. In r²SCAN the spin moments within atomic spheres are Fe 3.92, O1 0.04, O2 0.07, Cl2 0.14 μB. This calculation leaves out the U, so its moments and gap differ from the ground state's. Without spin–orbit coupling, and on a rough k-mesh, the gap is about 1.8 eV.", "The easiest direction comes out as [−0.54 0 1]. Spins along b cost 0.312 meV per magnetic atom more, and along [1 0 0.93], the hardest, 0.417. The barrier between the first two is K = 0.139 MJ/m³. In our tests on insulators semilocal functionals have missed by as much as this K, so which direction is easiest is in some doubt.", "In meV per magnetic atom, the energy along b less that along [−0.54 0 1] is made of +0.310 from spin–orbit coupling in second variation and +0.002 from the dipolar fields between the atoms (without a sample's shape). Half the change in each element's spin–orbit energy is N +0.000, H +0.000, Fe +0.201, C +0.000, O −0.006, Cl +0.113. That splits what two elements cause together equally between them, and would add up to the first part if second order were exact.", "Orbital moments are means over a site's atoms, projected on orthogonalised (Löwdin) atomic orbitals, in second variation, and positive where parallel to the atom's spin.", "The anisotropy field 2|K|/M would be 2.15 T and the hardness 2.58, but no field, magnetic hardness or energy product is given as a value where μ₀M is under 0.2 T.", "The dipolar part is summed over the spin density of the run without spin–orbit coupling. It leaves out each atom's field on itself, taking an atom to be all the points that lie nearest to it. With touching spheres as the atoms, it would be −0.001 meV per magnetic atom, in place of +0.002.", "In its projected form, r²SCAN sees the spin density only along the direction that is being tested, so a tilt of the spins away from that direction has no exchange field.", "The finest k-mesh has 360 points, with a smearing of 0.05 eV. The directions are compared by their free energies at that smearing. The PAW data and the cutoff, of 594 eV, are the defaults of the DFT code.", "The remaining notes are on the crystal's structure and ground state.", "Its volume ends 5% smaller than in the measured structure from which it began. The calculation leaves out thermal and zero-point expansion.", "The magnetic order is undecided, since the lowest states are too close to rank with confidence."]}, "run_times": {"this_property": ["r²SCAN single point (38 atoms, 45 k-points, spin-polarised): 2.6 min on 4 vCPUs (Intel Xeon).", "NumPy and SciPy, dipolar sum over the spin density: 75 s on 4 vCPUs (Intel Xeon).", "r²SCAN single point with force-theorem magnetic anisotropy, continued from the converged state (38 atoms, 45 k-points, 360-point k-mesh for the non-self-consistent bands, spin-polarised): 18 min on 4 vCPUs (Intel Xeon).", "Together these used 89 vCPU-minutes."]}}